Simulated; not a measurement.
{"formula": "Ta2O4.667Se0.333", "space_group": "C2/c", "property": "random alloy", "of": {"alloy": "Ta2(O1-xSex)5", "x": 0.067}, "method": {"name": "r²SCAN on a special quasirandom cell of 84 atoms, at 0 K and without the entropy of mixing; the gap is HSE06's without spin–orbit coupling, self-consistent on one k-point, plus what a dense mesh adds in the end members, and with degenerate band edges averaged", "program": "The DFT code, and icet 4.0 for the arrangement", "known_error": "In our tests on 150 semiconductors to which it gave 1 to 4 eV, HSE06 missed the measured gap by 0.3 eV on average, and was up to about 1 eV too narrow in ionic ones."}, "notes": ["The cell holds only 4 Se atoms, so it is a rough stand-in for a random alloy.", "The distances are means over each shared site's 2 or 3 nearest atoms in the structure that is given, and leave out any bond that the cell has formed since.", "Se could take 3 kinds of site, and which it prefers wasn't sought.", "The formation energy is relative to bcc Ta, O₂ molecules and trigonal Se.", "Coordinates of k are in the reciprocal axes of the conventional cell."], "caution": "Some of these results are doubtful; see the notes after them.", "values": {"band_gap_eV": 1.99, "band_gap_with_spin_orbit_eV": 1.94, "gap_type": null, "bowing_at_this_x_eV": null, "end_members_gaps_in_this_structure_eV": {"Ta2O5": 4.73}, "mixing_energy_meV_per_atom": 101.2, "interaction_parameter_eV_per_shared_site": 2.277, "formation_energy_eV_per_atom": -2.827, "density_g_per_cm3": 8.66, "volume_Å3_per_atom": 12.68, "volume_above_vegards_law_percent": 0.3, "mean_lengths_of_the_given_structures_bonds_Å": {"Ta–O": 2.02, "Ta–Se": 2.51}}, "structure": {"cell": {"a": 13.033, "b": 4.978, "c": 5.645, "beta": 104.15}, "sites": [["Ta", "8f", 0.1398, 0.2519, 0.2575], [{"O": 0.933, "Se": 0.067}, "4e", 0, 0.1063, 0.25], [{"O": 0.933, "Se": 0.067}, "8f", 0.1099, 0.4459, 0.9699], [{"O": 0.933, "Se": 0.067}, "8f", 0.2052, 0.0688, 0.6307]], "relaxed_in": "r²SCAN", "starting_structure": "one between the relaxed Ta2O5 and Ta2Se5, both begun in the structure of Ta2O5, which is a calculated one from the Open Quantum Materials Database"}, "ground_state": {"method": "r²SCAN", "program": "dft", "energy_above_hull_meV_per_atom": 112}, "notes_on_the_results": {"notes": ["The cell didn't keep the structure that is given, since its atoms moved up to 0.9 Å from their sites, so its values are those of a distorted form.", "The valence top has only 18% of its weight at zone-boundary point k = (1, 0, 0) and the conduction bottom has only 44% of its weight near k = (0, 0.56, 0). So the gap is neither direct nor indirect, and may be that of an impurity level within Ta2O5's gap.", "The gap with spin–orbit coupling is HSE06's, less the 0.05 eV that the coupling takes from r²SCAN's gap in this cell.", "The bowing has no value, since the end members' structures differ too much. Taken as they stand, the gaps would give 41.69 eV.", "That figure is of the gap from zone-boundary point k = (1, 0, 0) to near k = (0, 0.56, 0), which is 4.83 eV in Ta2O5 and 1.19 in Ta2Se5.", "In the form that it relaxes to, Ta2Se5 has a gap of 0.41 eV.", "Ta2Se5 keeps this space group, but differs much from Ta2O5 in its atoms' places or its cell's shape, and the mixing energy and Vegard's law are taken from that form.", "Among measured and predicted phases the hull is of Ta2O5 (C2/c), TaSe3 (P2_1/m) and TaSe2 (R3m), and lies 11 meV per atom below those end members.", "The structure is the supercell's average, in Ta2O5's symmetry, and the atoms lie up to 0.91 Å from its sites. A learned potential took the relaxation's first steps, and DFT finished it."]}, "run_times": {"this_property": ["r²SCAN single point, 3 runs (14 atoms): from 3 s (48 k-points) to 30 s (240 k-points) on 4 vCPUs (Intel Xeon), summing to 59 s.", "r²SCAN relaxation (14 atoms, 60 k-points, 6 steps): 5 s on 16 vCPUs (Intel Xeon).", "r²SCAN single point with band energies, 2 runs (14 atoms, 60 k-points): 5 s (bands at 39 k-points) and 8 s (bands at 134 k-points) on 16 vCPUs (Intel Xeon).", "r²SCAN single point with band energies (14 atoms, 60 k-points, bands at 17 k-points): 3 s on one H100 GPU.", "r²SCAN+SOC single point with band energies (14 atoms, 48 k-points, bands at 12 k-points): 3 s on one H100 GPU.", "The learned potential PET-MAD, first guess at the structure, which DFT may not use (14 atoms): 12 s on 4 vCPUs (AMD EPYC).", "r²SCAN single point, 6 runs (14 atoms): from 9 s to 24 s (both of those: 48 k-points) on 4 vCPUs, summing to 1.7 min.", "r²SCAN single point, 3 runs (14 atoms, 120 k-points): 11 to 32 s each on 16 vCPUs (Intel Xeon), summing to 58 s.", "r²SCAN relaxation, 4 runs: from 8 s (14 atoms, 36 k-points, 2 steps) to 2.3 min (84 atoms, 2×2×2 k-mesh, 8 steps) on 16 vCPUs (Intel Xeon), summing to 3.0 min.", "r²SCAN single point with band energies, 3 runs: from 8 s (14 atoms, 75 k-points, bands at 20 k-points) to 57 s (84 atoms, 1 k-point, bands at 13 k-points) on 16 vCPUs (Intel Xeon), summing to 1.7 min.", "r²SCAN single point with band energies, 4 runs (14 atoms): from 7 s (6 k-points, bands at 10 k-points) to 36 s (75 k-points, bands at 16 k-points) on 4 vCPUs (Intel Xeon), summing to 89 s.", "The learned potential PET-MAD, relaxations of the shaken end members, with the choice of their supercell (84 atoms): 94 s on 4 vCPUs (AMD EPYC).", "HSE06 single point with band energies, 4 runs (14 atoms, bands at 10 k-points): from 11 s (6 k-points) to 58 s (48 k-points) on 16 vCPUs, summing to 2.0 min.", "icet and the learned potential PET-MAD, search for a special quasirandom structure, and its relaxation to start DFT from (84 atoms): 1.7 min on 4 vCPUs (AMD EPYC).", "r²SCAN+SOC single point with band energies (14 atoms, 6 k-points, bands at 10 k-points): 14 s on 4 vCPUs (Intel Xeon).", "r²SCAN+SOC single point with band energies, 2 runs: 23 s (14 atoms, 6 k-points, bands at 10 k-points) and 1.9 min (84 atoms, 1 k-point, bands at 2 k-points) on 16 vCPUs (Intel Xeon).", "HSE06 single point with unfolded bands (84 atoms, 1 k-point, bands at 9 k-points): 32 min on 16 vCPUs (Intel Xeon).", "Together these used 12 vCPU-hours and 5 s of an H100.", "Of these, the runs added for a random alloy's supercell (methods run: r²SCAN, a learned potential, HSE06, r²SCAN+SOC) used 12 vCPU-hours and 3 s of an H100.", "A calculation may also rest on runs that weren't added for it.", "Its runs, timed or not, include those on its pure end members."]}}